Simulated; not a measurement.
{"formula": "SrSnSi3O9", "space_group": "P-6c2", "property": "point defect", "of": {"defect": "La on Sr's site"}, "method": {"name": "HSE06 supercell at one k-point, with the atoms held where r²SCAN left them after a search in PBEsol, and corrected for its size", "program": "VASP 6.6.1, with our DFT code for the band gap and the permittivities, and pydefect 0.10.1 for the correction"}, "notes": ["Charges from +1 to −1 were calculated, in a supercell of 84 atoms whose images lie 9.9 Å apart. There, at one mean-value k-point, away from Γ, VASP relaxed twelve defect structures with PBEsol, and then, with r²SCAN, the best at each charge that the defect held. A relaxation stops, often at its first step in the second functional, once it is predicted to gain under 4 meV more in the first or 8 meV in the second, and that gain is counted. One that runs out of steps may have up to 50 meV left. The size correction (after Kumagai and Oba) uses a static permittivity of 7.2 to 7.6 by axis.", "Where La has a partly filled d or f shell, its levels are less sure, since its structures and spins come from semilocal functionals, and a hybrid too can misplace such a shell.", "This La has its usual valence at a charge of +1, so at −1 the last electrons may be trapped on the host's atoms beside it. Only the nearest neighbours are listed, so longer bonds may be left out.", "The remaining notes are on the crystal's structure and ground state.", "The gap in r²SCAN is typically 20 to 30% too narrow, by our tests."], "caution": "Some of these results are doubtful; see the notes after them.", "values": {"host_band_gap_eV": 5.73, "stable_charges": null, "transition_levels": [{"charges": "+1/-1", "above_valence_band_eV": null, "below_conduction_band_eV": null}]}, "structure": {"cell": {"a": 6.614, "c": 9.902}, "sites": [["Sr", "2a", 0, 0, 0], ["Sn", "2c", "1/3", "2/3", 0], ["Si", "6k", 0.4379, 0.0497, 0.25], ["O", "6k", 0.4157, 0.2852, 0.25], ["O", "12l", 0.0873, 0.3969, 0.1135]], "relaxed_in": "r²SCAN", "starting_structure": "a guess, made by putting other elements into another crystal's structure, and relaxing or resizing it with learned potentials"}, "ground_state": {"method": "r²SCAN", "program": "our DFT code", "energy_above_hull_meV_per_atom": 0, "magnetic_order": "none"}, "notes_on_the_results": {"notes": ["VASP then ran HSE06 on three of the defect's structures and on the perfect cell, with the atoms held. Those are the states that were stable in r²SCAN or might become so, with any other spin that lay lowest in PBEsol but that neither of the two could hold, and the hybrid hasn't tested any other charge. The valence-band top is the perfect cell's highest level, moved by r²SCAN's step from its k-point to the true top, and the gap of 5.7 eV is HSE06's by our DFT code. These values leave out spin–orbit coupling, which hardly changes the ground state's gap.", "The study in r²SCAN has these doubts. At a charge of 0 the electron settles on La, whose empty 4f levels r²SCAN puts too low, so that charge's energy and levels aren't settled. The hybrid ran only on its structures, so a level beside a charge of 0 isn't settled here either.", "As the Fermi level rises through the gap, the defect's charge seems to go from +1 to −1. (+1/−1) isn't settled: at a charge of 0, the study in r²SCAN, with self-interaction taken out, traps its electron, and the hybrid binds it less than that study does, and by under 0.6 eV if at all, on a structure from that study. Whatever that state's energy, the charges +1 and −1 cross 4.82 eV above the valence-band top and 0.91 eV below the conduction-band bottom, so the donor level is at least that deep. The charge of −1 may not be stable at all, since the state at a charge of 0 may lie lower.", "Counting from the valence-band top, the study from r²SCAN's energies, in the same gap, has (+1/0) at 3.86 eV. That study's energy at a charge of 0 isn't plain r²SCAN's, whose self-interaction tends to spread a carrier. The trapped electron's energy is taken from its orbital, as calculated in the same structure without that carrier. Not all of that study's levels are settled.", "At a charge of +1, it has 6 O at 2.55 Å, where Sr had 6 O at 2.64 Å. At a charge of −1, it has 6 O at 2.21 to 2.61 Å, where Sr had 6 O at 2.64 Å, and 2 O atoms have moved 0.8 to 0.9 Å towards the defect's site.", "With self-interaction taken out, the study in r²SCAN traps an electron 1.87 eV from the conduction-band bottom, at a charge of 0. Methods can differ by half an eV or more on such a carrier, even on one structure.", "These further numbers aren't settled. A state at a charge of 0 isn't counted, since a carrier is bound less than in r²SCAN with its self-interaction taken out. If it is counted, then by HSE06's own states, at +1, 0 and −1, the metastable (+1/0) lies 0.15 eV below the conduction-band bottom.", "No starting structure put a second electron into the first one's distortion, so a state with two may lie lower than any here, which would deepen its level or add one.", "HSE06 often makes so wide a gap too narrow, by a few tenths of an eV or, in the widest, by over 2 eV, so levels may lie further from one edge or both than is given, and one just inside the true gap may be missed."], "on_the_method": {"known_error": "Twenty donors' levels were 0.13 eV from measured ones on average, but the eight deeper than 0.1 eV were 0.3 off and the worst 1.2."}}, "run_times": {"this_property": ["Our DFT code, r²SCAN single point (28 atoms, 48 k-points): 28 s on 4 vCPUs (Intel Xeon).", "Our DFT code, HSE06 single point with band energies (28 atoms, 18 k-points, bands at 1 k-point): 35 s on 16 vCPUs (AMD EPYC).", "Our DFT code, r²SCAN single point with band energies (28 atoms, 75 k-points, bands at 4 k-points): 21 s on 4 vCPUs (Intel Xeon).", "Our DFT code, r²SCAN DFPT Γ-point phonons, permittivity and Born charges with their ground state (28 atoms, 48 k-points, further k-points of its own for the field's response): 81 s on 16 vCPUs (AMD EPYC).", "pydefect, finite-size charge corrections, 18 runs: 1 to 3 s each on 4 vCPUs (AMD EPYC), summing to 45 s.", "Its runs, timed or not, include those on the perfect crystal, and the semilocal search for the defect's structures."]}}